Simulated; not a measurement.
{"formula": "Ti4Co2Zn5", "space_group": "P2/m", "property": "orbital make-up of the electronic states", "method": {"name": "r²SCAN, with Löwdin's projections of the states", "program": "our DFT code", "known_error": "In our tests on 61 crystals, our DFT code and VASP agreed within 0.05 eV on a centre and 1 point on a share nine times in ten, but another choice of orbitals often changes a share by 10 to 60% of itself, and typically moves a centre by 0.1 eV, or by 0.3 for an early metal's d and 0.7 for a metal's p."}, "notes": ["Our DFT code projects the states on free atoms' orbitals, made orthogonal by Löwdin's method, and our own script averages over energy, so counts and shares are approximate.", "A shell's centre is the mean energy of the middle 80% of its filled states, over all its element's atoms, and its marks are the means around their 10% and 90% points. Its count includes its share of the bonds, so a formally empty shell has one too.", "In our tests against measurement (in arXiv:1505.05245 and arXiv:2007.11150), r²SCAN put the d states of Zn and Cd 1.6 to 3.2 eV too high.", "Energies are from the Fermi level, and states are counted down to −12 eV, or −17 for Ti 3d and Zn 3d. A shell may have gaps between its marks, so its centre is a mean and needn't be a level. Weight in a distant band can pull a mark far out, and the centre too.", "Densities of states are of both spins, and are converged to about 5%, except beside narrow peaks and in dips. Those at the Fermi level are averaged over about 0.1 eV, so beside a steep edge they take in its tail.", "The rest of the states lies in shells that aren't named, such as most elements' outer s, or in no orbital, as between the atoms. Most metals' empty p shells aren't projected on, so their neighbours' counts and shares take in part of that weight.", "The remaining notes are on the crystal's structure and ground state.", "r²SCAN puts the magnetic metals Cr, Fe and Co too low in energy beside many of their compounds, so one that has been made can seem unstable, most of all where that element is among its competing phases.", "r²SCAN can give a metal moments that are too large, or that the real one lacks, and can choose the wrong order."], "values": {"filled_shells": {"Ti 3d": {"electrons_per_atom": 3.1, "centre_eV": -1.83, "lower_mark_eV": -4.4, "upper_mark_eV": -0.3}, "Co 3d": {"electrons_per_atom": 7.9, "centre_eV": -2.37, "lower_mark_eV": -3.7, "upper_mark_eV": -1.2}, "Zn 3d": {"electrons_per_atom": 10.0, "centre_eV": -7.33, "lower_mark_eV": -7.8, "upper_mark_eV": -6.9}}, "states_at_the_fermi_level_per_eV_per_atom": 0.57, "mean_states_per_eV_per_atom_in_ranges_from_the_fermi_level": {"−1.5 to 0 eV": 0.68, "−0.3 to 0 eV": 0.65, "0 to 0.3 eV": 0.61, "0 to 1.5 eV": 0.75}, "shares_at_the_fermi_level_percent": {"Ti 3d": 63, "Co 3d": 12, "Zn 3d": 1, "the rest": 24}, "states_at_the_fermi_level_per_eV_per_atom_of_its_element": {"Ti 3d": 0.99, "Co 3d": 0.37, "Zn 3d": 0.014}}, "structure": {"cell": {"a": 6.669, "b": 2.881, "c": 8.394, "beta": 93}, "sites": [["Ti", "2m", 0.2725, 0, 0.5514], ["Ti", "2m", 0.3456, 0, 0.1364], ["Co", "2n", 0.4299, 0.5, 0.3573], ["Zn", "1b", 0, 0.5, 0], ["Zn", "2n", 0.0507, 0.5, 0.312], ["Zn", "2n", 0.303, 0.5, 0.8427]], "relaxed_in": "r²SCAN", "starting_structure": "a calculated one from the Alexandria database"}, "ground_state": {"method": "r²SCAN", "program": "our DFT code", "energy_above_hull_meV_per_atom": 108, "magnetic_order": "antiferromagnetic"}, "notes_on_the_results": {"notes": ["Within 1.5 eV of the Fermi level the density of states, per eV and atom and averaged over about 0.1 eV, is highest (0.99) at +0.75 eV. Within 1.5 eV of the Fermi level it is lowest (0.55) at +0.10 eV."]}, "run_times": {"this_property": ["Our DFT code, r²SCAN single point with density of states (22 atoms, 180 k-points, 920-point k-mesh for the density of states, spin-polarised): 2.7 min on 16 vCPUs (AMD EPYC)."]}}